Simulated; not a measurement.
{"formula": "C18H12N2O2", "space_group": "P-1", "property": "Bader charges", "method": {"name": "r²SCAN+rVV10, with Bader's analysis of the density", "program": "our DFT code", "known_error": "In our tests on over 100 crystals, our DFT code's and VASP's mean charges of an element differed by 0.01 e in the median, and by about 0.3 e at most, in perchlorates, where our DFT code's match a calculation with all the electrons."}, "notes": ["Sites are numbered by element in the order of the structure's list, and are given only where an element's atoms differ by 0.05 e or more.", "A Bader charge is not an oxidation state: in a salt it's usually smaller, and in an alloy it also counts how the atoms share the space.", "Our own script averages the atoms' charges, and gives any maximum of the density on a bond between two like atoms of a non-metal or metalloid to those atoms.", "The remaining notes are on the crystal's structure and ground state.", "In a crystal of molecules, the gap in r²SCAN+rVV10 was typically 35 to 45% narrower than by G₀W₀ in our tests."], "values": {"mean_charges_e": {"C": 0.1, "H": 0.07, "O": -0.78, "N": -0.56}, "charges_of_unlike_sites_e": {"C1": -0.04, "C2": -0.03, "C3": 0.03, "C4": -0.04, "C5": 0.01, "C6": -0.02, "C7": 0.44, "C8": -0.03, "C9": 0.56, "C10": -0.03, "C11": 0.58, "C12": -0.03, "C13": -0.03, "C14": 0.44, "C15": -0.03, "C16": 0.01, "C17": -0.03, "C18": 0.02, "H1": 0.15, "H2": 0.04, "H3": 0.07, "H4": 0.05, "H5": 0.07, "H6": 0.06, "H7": 0.08, "H8": 0.05, "H9": 0.07, "H10": 0.14, "H11": 0.04, "H12": 0.08}, "mean_basin_volumes_Å3": {"C": 10.5, "H": 6.2, "O": 12.9, "N": 15.4}}, "structure": {"cell": {"a": 5.828, "b": 8.643, "c": 13.027, "alpha": 100.38, "beta": 90.46, "gamma": 97.13}, "sites": [["C", "2i", 0.0007, 0.4636, 0.257], ["C", "2i", 0.0738, 0.3459, 0.8494], ["C", "2i", 0.1065, 0.8119, 0.962], ["C", "2i", 0.1427, 0.4348, 0.7736], ["C", "2i", 0.1425, 0.6433, 0.1059], ["C", "2i", 0.2138, 0.4502, 0.2115], ["C", "2i", 0.2169, 0.7346, 0.0263], ["C", "2i", 0.2556, 0.1687, 0.5185], ["C", "2i", 0.267, 0.9456, 0.8105], ["C", "2i", 0.2852, 0.5399, 0.1368], ["C", "2i", 0.2841, 0.865, 0.8984], ["C", "2i", 0.2882, 0.6938, 0.4838], ["C", "2i", 0.3263, 0.2503, 0.4397], ["C", "2i", 0.3376, 0.0696, 0.6796], ["C", "2i", 0.3568, 0.7777, 0.4054], ["C", "2i", 0.4133, 0.1538, 0.5967], ["C", "2i", 0.4459, 0.6794, 0.5611], ["C", "2i", 0.4487, 0.0195, 0.7579], ["H", "2i", 0.0747, 0.175, 0.0433], ["H", "2i", 0.0547, 0.6076, 0.6851], ["H", "2i", 0.0776, 0.1162, 0.5197], ["H", "2i", 0.1107, 0.6382, 0.4835], ["H", "2i", 0.1864, 0.2673, 0.8736], ["H", "2i", 0.2037, 0.2572, 0.3783], ["H", "2i", 0.2332, 0.788, 0.3451], ["H", "2i", 0.3093, 0.4241, 0.7385], ["H", "2i", 0.3222, 0.3661, 0.2315], ["H", "2i", 0.368, 0.9717, 0.2254], ["H", "2i", 0.3932, 0.6121, 0.6214], ["H", "2i", 0.4495, 0.5274, 0.1001], ["O", "2i", 0.1065, 0.0284, 0.6849], ["O", "2i", 0.445, 0.7441, 0.0043], ["N", "2i", 0.0618, 0.9501, 0.7683], ["N", "2i", 0.4867, 0.8263, 0.9229]], "relaxed_in": "r²SCAN+rVV10", "starting_structure": "a measured one from the Crystallography Open Database"}, "ground_state": {"method": "r²SCAN+rVV10", "program": "our DFT code", "energy_above_hull_meV_per_atom": 305, "magnetic_order": "none"}, "run_times": {"this_property": ["Our DFT code, r²SCAN+rVV10 single point with Bader charges (68 atoms, 80 k-points): 68 s on 16 vCPUs (Intel Xeon)."]}}